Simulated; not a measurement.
{"formula": "Ag2HgSnTeSe3", "space_group": "Cm", "property": "point defect", "of": {"defect": "Te vacancy"}, "method": {"name": "HSE06 supercell at one k-point, with the atoms held where r²SCAN+rVV10 left them after a search in PBEsol, and corrected for its size", "program": "VASP 6.6.1, with our DFT code for the band gap and the permittivities, and pydefect 0.10.1 for the correction", "known_error": "Seven anion vacancies' levels were 0.5 eV from measured ones on average; those tests had no host whose gap r²SCAN closes."}, "notes": ["The remaining notes are on the crystal's structure and ground state.", "r²SCAN+rVV10 puts Cu's and Ag's filled d levels too high, so such a compound's gap is typically 0.6 to 1.1 eV too narrow, and can close."], "caution": "Some of these results are doubtful; see the notes after them.", "values": {"host_band_gap_eV": 0.28, "stable_charges": [0], "further_charges_may_be_stable": true, "transition_levels": []}, "structure": {"cell": {"a": 8.707, "b": 8.533, "c": 7.527, "beta": 124.39}, "sites": [["Ag", "4b", 0, 0.227, 0], ["Hg", "2a", 0.4573, 0, 0.4825], ["Sn", "2a", 0.9608, 0, 0.482], ["Te", "2a", 0.3457, 0, 0.7621], ["Se", "2a", 0.8391, 0, 0.7203], ["Se", "4b", 0.3599, 0.2592, 0.2341]], "relaxed_in": "r²SCAN+rVV10", "starting_structure": "a calculated one from the Open Quantum Materials Database"}, "ground_state": {"method": "r²SCAN+rVV10", "program": "our DFT code", "energy_above_hull_meV_per_atom": 33, "magnetic_order": "none"}, "notes_on_the_results": {"notes": ["Charges from +2 to 0 were calculated, in a supercell of 48 atoms whose images lie 11.4 Å apart. There, at one mean-value k-point, away from Γ, VASP relaxed six defect structures with PBEsol, and then, with r²SCAN+rVV10, the best at each charge that the defect held. A relaxation stops, often at its first step in the second functional, once it is predicted to gain under 4 meV more in the first or 8 meV in the second, and that gain is counted. One that runs out of steps may have up to 50 meV left. The size correction (after Kumagai and Oba) uses a static permittivity taken as 12.6 to 17.0 by axis. In our DFT code's perturbation theory with r²SCAN a polar vibration is too near zero in frequency to fix the permittivity, and that vibration is taken as real and very soft. That functional gives this crystal next to no gap, so the permittivity is a rough one, from a coarse k-mesh that avoids the points of high symmetry.", "VASP then ran HSE06 on one of the defect's structures and on the perfect cell, with the atoms held. Those are the states that were stable in r²SCAN or might become so, and the hybrid hasn't tested any other charge. The valence-band top is the perfect cell's highest level, moved by r²SCAN's step from its k-point to the true top, and the gap of 0.3 eV is HSE06's by our DFT code. Spin–orbit coupling is left out, and may narrow that gap by up to a few tenths of an eV.", "The defect is neutral at every Fermi level, with no level found in the gap. No positive state was found to be stable in the gap. No negative state was found to be stable in the gap.", "Counting from the valence-band top, the study from r²SCAN+rVV10's energies, in the same gap, has no level in the gap.", "At a charge of 0, its nearest Hg (at first 2.77 Å away) moves about 0.8 Å outwards, its nearest Sn (at first 2.77 Å away) moves about 0.55 Å inwards, and its 2 nearest Ag (at first 2.78 Å away) move about 0.5 Å outwards.", "No run was made at a negative charge, since the search stops where PBEsol shows no level of the defect's own for more electrons, so such a state isn't ruled out.", "In r²SCAN+rVV10 the crystal's bands meet or nearly do, so its step to the valence-band top is rough."]}, "run_times": {"this_property": ["Our DFT code, r²SCAN single point, 2 runs (8 atoms): 8 s (45 k-points) and 22 s (180 k-points) on 4 vCPUs (AMD EPYC).", "Our DFT code, r²SCAN single point (8 atoms, 384 k-points): 22 s on 16 vCPUs (AMD EPYC).", "Our DFT code, r²SCAN single point with band energies (8 atoms, 200 k-points, bands at 304 k-points): 27 s on 16 vCPUs (AMD EPYC).", "Our DFT code, r²SCAN single point with band energies, 2 runs (8 atoms): 26 s (75 k-points, bands at 4 k-points) and 29 s (200 k-points, bands at 16 k-points) on 4 vCPUs (AMD EPYC).", "Our DFT code, HSE06 single point with band energies, 3 runs (8 atoms, 75 k-points): from 2.9 min (bands at 5 k-points) to 4.5 min (bands at 3 k-points) on 16 vCPUs (AMD EPYC), summing to 10 min.", "Our DFT code, HSE06 single point (8 atoms, 75 k-points): 1.7 min on 16 vCPUs (AMD EPYC).", "Our DFT code, r²SCAN DFPT permittivity and Born charges with their ground state (8 atoms, 32 k-points): 3.0 min on 16 vCPUs (AMD EPYC).", "Our DFT code, r²SCAN DFPT Γ-point phonons with their ground state (8 atoms, 32 k-points): 13 min on 16 vCPUs (AMD EPYC).", "pydefect, finite-size charge corrections, 3 runs: 2 s each on 4 vCPUs (Intel Xeon), summing to 6 s.", "Its runs, timed or not, include those on the perfect crystal, and the semilocal search for the defect's structures."]}}